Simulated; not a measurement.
{"subject": "A step of wet etching: the Si–O bond of Si(OSiH₃)₂Cl–OSiH₃, attacked in water by HF with H₃O⁺, with 3 further water molecules", "context": "The cluster is a free molecule that stands for one site of SiO₂, with no lattice to hold it. The etchant is met in acidified HF. Clusters and etchants are crossed systematically, so this needn't be a workable etch, and one step's rate isn't a film's etch rate.", "cluster_smiles": "[SiH3]O[Si:1](Cl)(O[SiH3])[O:2][SiH3]", "etchant_smiles": "[FH:3].[OH3+]", "numbered_atoms": "1 is the centre, 2 leaves it, and 3 or an atom like it attacks. Protons on N, O, S and halogens are free to move, so the names are of the starting forms.", "total_charge": 1, "method": {"search": "A learned potential (OrbMol-v2), with a correction for the solvent that we fitted to DFT, searched at random for the complexes, intermediates and saddles, with protons passing directly or by way of the other molecules. It kept only paths on which the named etchant breaks the named bond, though a water may bind the centre too, and which leave the cluster's other bonds whole. So an attack by another of the molecules, on another bond or on a capping group may be faster. Most of that search ran on a quicker network that we taught to copy the potential, which then refined the lowest. All structures are closed shells, so no path by way of radicals, or of the solid's own electrons and holes, was searched.", "structures_and_vibrations": "B3LYP-D4 in PySCF, in a C-PCM continuum of water with SMD's radii (but at least 2 Å for metals), then converged the lowest candidates, followed each saddle downhill to both its ends by relaxations in short steps, and gave the vibrations, by differences of its forces. Its basis is def2-SVP on H to F, and def2-TZVP on heavier atoms without the main groups' f functions, with diffuse functions on N, chalcogens and halogens. Every structure, vibration and energy here is from DFT or beyond. ", "energies": "Final energies are single points by PySCF, in the def2-TZVPD basis with density fitting, in SMD's continuum of water at 25 °C, with SMD18's radii for Br and I and at least 2 Å for each metal. Elements past Kr have def2's scalar-relativistic core potentials, and there is no other relativity, no spin–orbit coupling and no counterpoise correction. The second continuum is C-PCM, with 1.2 times the van der Waals radii (1.32 Å for H, and at least 2.4 Å for metals) and no surface tensions. The values in a vacuum are on the same structures. There most ions with two or more negative charges don't bind their last electrons, which only the basis holds in. CCSD(T) is a composite estimate of its basis limit in a vacuum, with ωB97M-V's solvation energy added: Hartree–Fock in quadruple zeta, MP2's correlation extrapolated from triple and quadruple zeta (both by PySCF), and Psi4's DLPNO-CCSD(T) less its local MP2 in triple zeta, with its normal cut-offs, but for a tight one on pairs and looser ones on triples. The bases are jun-cc-pV(n+d)Z for H, B to F and Al to Cl, cc-pwCVnZ for the d block, and aug-cc-pwCVnZ less its highest diffuse shell for the heavier p block, with core potentials from Cu on. The d block's outer cores and the heavier p block's d shells are correlated, and other cores are frozen. On 14 small reactions of ours, the local approximation was 0.014 eV (0.6% of their mean size) from canonical CCSD(T) on average, and at most 0.04 eV (3%), and bound every complex a little too weakly.", "charges_and_bond_orders": "Charges, Wiberg's bond orders (both in intrinsic atomic orbitals) and frontier levels are ωB97M-V's in SMD. Atoms are numbered by their lines in that point's own structure, and angles are in degrees.", "free_energies": "A free energy adds to each method's energy the zero-point and thermal terms of a rigid rotor and harmonic oscillator, with Grimme's free-rotor entropy for soft modes, at 1 mol/L. Each state is the lowest arrangement that was found for it, with no symmetry number or entropy of conformers, so values are for one bond. Changes of conformer and of hydrogen bonds, the moves of protons away from an intermediate's centre or within the reactants' and products' complexes, and a metal's uptake of water are all taken to be fast.", "barriers_and_rates": "The barrier is the largest rise in free energy along the path, from the separate reactants, their complex, or any intermediate that is reached before that rise's top. B3LYP-D4, with estimated thermal terms, judges which minima off the path are so reached. But where such a minimum seemed deep enough to raise the barrier, and its way in lay within about 30 kJ/mol of that top, ωB97M-V at 25 °C settles it for all methods. Every method's barrier is along the path that is lowest by ωB97M-V, which needn't be its own lowest. Rates are Eyring's, with no tunnelling or recrossing. The continuum is that of pure water at 25 °C at every temperature, which is a rough stand-in for a hot or concentrated bath, and its own entropy is counted in the energy. Bringing molecules together costs a gas's entropy here, so a barrier from the separate reactants probably grows too fast with temperature, by roughly 15 kJ/mol in 100 K, and these rates give no reliable activation energy."}, "known_errors": "These calculations missed their check against measurements, in every method. On 31 measured rates of molecules in water, ωB97M-V's barriers are 13 kJ/mol (17%) off on average, which is over a hundredfold in rate. It orders 49 of 53 clearly different pairs of molecules' rates rightly, but its differences are about as far off as the measured ones are large. Against 19 etch rates of Si, Ge and their compounds, each taken as one site's barrier, it's 27 kJ/mol (30%) off, and orders only 16 of 21 clear pairs rightly, so it doesn't predict selectivities. Its 22 activation energies are 30 kJ/mol (51%) too low on average. No molecule tested an oxidation, fluoride's attack on Si, or any bond of Si or Ge but Si–O, and nothing tested HfO₂, ZrO₂, a low-k film or any III–V compound but AlN. For Si–O bonds, ωB97M-V's barriers are 13 kJ/mol (19%) too high on average for four methylsiloxanes with H₃O⁺ and OH⁻, but 30 (30%) too low against six etch rates of silica. In our own tests, three new searches in place of the one, with an earlier and less thorough way of following them up, moved 102 barriers by 4 kJ/mol (6%) on average, 13 of them by over 10, and by at most 26. Converging and vibrating the structures again in a triple-zeta basis on every atom moved 21 smaller cases' barriers by 1.2 kJ/mol (1.4%) on average, and by at most 4. The forces leave out the grid's response. Adding it, on a finer grid, moved 34 structures' free energies by 0.3 kJ/mol on average (0.4% of a typical barrier), and by at most 3.", "separate_reactants": {"about": "The zero of every level is the cluster alone at 1 mol/L, and the etchant together with its waters at 1 mol/L, each in the continuum. That leaves out the coming together of HF and H₃O⁺ from a dilute bath, whose free energy is +21 kJ/mol by ωB97M-V at 1 mol/L, from three waters round each.", "cluster": {"centre": "Si3", "centre's_charge": 1.79, "centre's_neighbours": [{"atoms": "Si3–O7", "group": "O(Si), which leaves", "length_ang": 1.606, "bond_order": 0.75, "charge": -1.01, "hydrogen_bonds_accepted": 0}, {"atoms": "Si3–O2", "group": "O(Si)", "length_ang": 1.607, "bond_order": 0.74, "charge": -1.01, "hydrogen_bonds_accepted": 0, "angle_from_the_leaving_atom": 111}, {"atoms": "Si3–Cl4", "group": "Cl", "length_ang": 2.071, "bond_order": 0.84, "charge": -0.37, "hydrogen_bonds_accepted": 0, "angle_from_the_leaving_atom": 109}, {"atoms": "Si3–O5", "group": "O(Si)", "length_ang": 1.607, "bond_order": 0.75, "charge": -1.01, "hydrogen_bonds_accepted": 0, "angle_from_the_leaving_atom": 109}], "highest_filled_eV": -11.166, "lowest_empty_eV": 0.632, "imaginary_modes_counted_as_real_per_cm": ["17i", "7i"]}, "etchant_with_its_waters": {"molecules": "HF + H₃O⁺ + 3 H₂O", "highest_filled_eV": -12.274, "imaginary_modes_counted_as_real_per_cm": ["30i"]}}, "mechanism": "associative: the centre takes a new group, and the bond breaks afterwards", "lowest_path_found": [{"point": "the reactants' complex", "molecules": "Si₄H₉O₃Cl + HF + H₃O⁺ + 3 H₂O", "free_energy_at_25_C_kJ_per_mol": {"ωB97M-V": 43.9, "PBE0-D3(BJ)": 40.1, "r²SCAN-D4": 42.5, "LC-ωPBE-D3(BJ)": 42.6, "ωB97M-V in C-PCM": 51.8}, "energy_without_thermal_terms_by_ωB97M-V_kJ_per_mol": -30.1, "centre": "Si3", "centre's_charge": 1.77, "centre's_neighbours": [{"atoms": "Si3–O7", "group": "O(Si), which leaves", "length_ang": 1.597, "bond_order": 0.78, "charge": -1.0, "hydrogen_bonds_accepted": 0}, {"atoms": "Si3–O2", "group": "O(Si)", "length_ang": 1.617, "bond_order": 0.74, "charge": -1.0, "hydrogen_bonds_accepted": 1, "angle_from_the_leaving_atom": 108}, {"atoms": "Si3–Cl4", "group": "Cl", "length_ang": 2.058, "bond_order": 0.87, "charge": -0.34, "hydrogen_bonds_accepted": 0, "angle_from_the_leaving_atom": 110}, {"atoms": "Si3–O5", "group": "O(Si)", "length_ang": 1.631, "bond_order": 0.71, "charge": -1.0, "hydrogen_bonds_accepted": 1, "angle_from_the_leaving_atom": 111}]}, {"point": "saddle 1", "what": "Between the two ends of its descents, Si3–F9 forms and H23 moves from F9 to O11.", "unstable_mode_per_cm": "212i", "that_mode_mostly_changes": ["Si3–F9", "F9–H23"], "free_energy_at_25_C_kJ_per_mol": {"ωB97M-V": 68.7, "PBE0-D3(BJ)": 76.9, "r²SCAN-D4": 72.5, "LC-ωPBE-D3(BJ)": 74.3, "ωB97M-V in C-PCM": 86.0}, "energy_without_thermal_terms_by_ωB97M-V_kJ_per_mol": -14.8, "centre": "Si3", "centre's_charge": 1.76, "centre's_neighbours": [{"atoms": "Si3–O7", "group": "O(Si), which leaves", "length_ang": 1.617, "bond_order": 0.76, "charge": -1.0, "hydrogen_bonds_accepted": 0}, {"atoms": "Si3–O2", "group": "O(Si)", "length_ang": 1.628, "bond_order": 0.74, "charge": -0.99, "hydrogen_bonds_accepted": 1, "angle_from_the_leaving_atom": 122}, {"atoms": "Si3–Cl4", "group": "Cl", "length_ang": 2.152, "bond_order": 0.73, "charge": -0.45, "hydrogen_bonds_accepted": 0, "angle_from_the_leaving_atom": 98}, {"atoms": "Si3–O5", "group": "O(Si)", "length_ang": 1.649, "bond_order": 0.67, "charge": -0.99, "hydrogen_bonds_accepted": 1, "angle_from_the_leaving_atom": 118}, {"atoms": "Si3–F9", "group": "F", "length_ang": 2.153, "bond_order": 0.21, "charge": -0.58, "hydrogen_bonds_accepted": 1, "angle_from_the_leaving_atom": 82}], "other_changing_bonds": [{"atoms": "F9–H23", "length_ang": 1.267, "bond_order": 0.3}, {"atoms": "O11–H23", "length_ang": 1.103, "bond_order": 0.53}]}, {"point": "intermediate 1", "what": "an adduct", "molecules": "Si₄H₉O₃ClF⁻ + 2 H₃O⁺ + 2 H₂O", "free_energy_at_25_C_kJ_per_mol": {"ωB97M-V": 55.8, "PBE0-D3(BJ)": 63.5, "r²SCAN-D4": 60.0, "LC-ωPBE-D3(BJ)": 64.2, "ωB97M-V in C-PCM": 72.3}, "energy_without_thermal_terms_by_ωB97M-V_kJ_per_mol": -28.6, "centre": "Si3", "centre's_charge": 1.86, "centre's_neighbours": [{"atoms": "Si3–O7", "group": "O(Si), which leaves", "length_ang": 1.731, "bond_order": 0.56, "charge": -0.97, "hydrogen_bonds_accepted": 1}, {"atoms": "Si3–O2", "group": "O(Si)", "length_ang": 1.652, "bond_order": 0.68, "charge": -0.99, "hydrogen_bonds_accepted": 1, "angle_from_the_leaving_atom": 94}, {"atoms": "Si3–Cl4", "group": "Cl", "length_ang": 2.474, "bond_order": 0.43, "charge": -0.59, "hydrogen_bonds_accepted": 0, "angle_from_the_leaving_atom": 177}, {"atoms": "Si3–O5", "group": "O(Si)", "length_ang": 1.625, "bond_order": 0.73, "charge": -1.0, "hydrogen_bonds_accepted": 0, "angle_from_the_leaving_atom": 94}, {"atoms": "Si3–F9", "group": "F", "length_ang": 1.617, "bond_order": 0.62, "charge": -0.57, "hydrogen_bonds_accepted": 0, "angle_from_the_leaving_atom": 94}]}, {"point": "saddle 2", "what": "Between the two ends of its descents, H23 moves from O13 to O7.", "unstable_mode_per_cm": "465i", "that_mode_mostly_changes": ["O13–H23", "O7–H23"], "free_energy_at_25_C_kJ_per_mol": {"ωB97M-V": 49.9, "PBE0-D3(BJ)": 55.3, "r²SCAN-D4": 51.8, "LC-ωPBE-D3(BJ)": 54.4, "ωB97M-V in C-PCM": 61.8}, "energy_without_thermal_terms_by_ωB97M-V_kJ_per_mol": -27.5, "note": "By ωB97M-V, with the thermal terms, it lies under a neighbouring minimum, and so is no barrier from that side.", "centre": "Si3", "centre's_charge": 1.83, "centre's_neighbours": [{"atoms": "Si3–O7", "group": "OH(Si), which leaves", "length_ang": 1.796, "bond_order": 0.48, "charge": -0.9, "hydrogen_bonds_accepted": 0}, {"atoms": "Si3–O2", "group": "O(Si)", "length_ang": 1.655, "bond_order": 0.67, "charge": -0.99, "hydrogen_bonds_accepted": 1, "angle_from_the_leaving_atom": 91}, {"atoms": "Si3–Cl4", "group": "Cl", "length_ang": 2.321, "bond_order": 0.56, "charge": -0.52, "hydrogen_bonds_accepted": 0, "angle_from_the_leaving_atom": 178}, {"atoms": "Si3–O5", "group": "O(Si)", "length_ang": 1.63, "bond_order": 0.72, "charge": -1.0, "hydrogen_bonds_accepted": 0, "angle_from_the_leaving_atom": 90}, {"atoms": "Si3–F9", "group": "F", "length_ang": 1.621, "bond_order": 0.61, "charge": -0.58, "hydrogen_bonds_accepted": 0, "angle_from_the_leaving_atom": 90}], "other_changing_bonds": [{"atoms": "O7–H23", "length_ang": 1.2, "bond_order": 0.41}, {"atoms": "O13–H23", "length_ang": 1.213, "bond_order": 0.41}]}, {"point": "intermediate 2", "what": "an adduct", "molecules": "Si₄H₁₀O₃ClF + H₃O⁺ + 3 H₂O", "free_energy_at_25_C_kJ_per_mol": {"ωB97M-V": 50.2, "PBE0-D3(BJ)": 57.1, "r²SCAN-D4": 55.9, "LC-ωPBE-D3(BJ)": 54.6, "ωB97M-V in C-PCM": 59.9}, "energy_without_thermal_terms_by_ωB97M-V_kJ_per_mol": -32.0, "centre": "Si3", "centre's_charge": 1.82, "centre's_neighbours": [{"atoms": "Si3–O7", "group": "OH(Si), which leaves", "length_ang": 1.851, "bond_order": 0.43, "charge": -0.84, "hydrogen_bonds_accepted": 0}, {"atoms": "Si3–O2", "group": "O(Si)", "length_ang": 1.651, "bond_order": 0.68, "charge": -0.99, "hydrogen_bonds_accepted": 1, "angle_from_the_leaving_atom": 89}, {"atoms": "Si3–Cl4", "group": "Cl", "length_ang": 2.261, "bond_order": 0.61, "charge": -0.48, "hydrogen_bonds_accepted": 0, "angle_from_the_leaving_atom": 178}, {"atoms": "Si3–O5", "group": "O(Si)", "length_ang": 1.628, "bond_order": 0.72, "charge": -1.0, "hydrogen_bonds_accepted": 0, "angle_from_the_leaving_atom": 87}, {"atoms": "Si3–F9", "group": "F", "length_ang": 1.619, "bond_order": 0.62, "charge": -0.58, "hydrogen_bonds_accepted": 0, "angle_from_the_leaving_atom": 88}]}, {"point": "saddle 3", "what": "Between the two ends of its descents, Si3–O7 breaks.", "unstable_mode_per_cm": "128i", "that_mode_mostly_changes": ["Si3–O7"], "free_energy_at_25_C_kJ_per_mol": {"ωB97M-V": 47.4, "PBE0-D3(BJ)": 57.9, "r²SCAN-D4": 56.2, "LC-ωPBE-D3(BJ)": 55.8, "ωB97M-V in C-PCM": 51.4}, "energy_without_thermal_terms_by_ωB97M-V_kJ_per_mol": -29.2, "note": "By ωB97M-V, with the thermal terms, it lies under a neighbouring minimum, and so is no barrier from that side.", "centre": "Si3", "centre's_charge": 1.8, "centre's_neighbours": [{"atoms": "Si3–O7", "group": "OH(Si), which leaves", "length_ang": 2.252, "bond_order": 0.21, "charge": -0.85, "hydrogen_bonds_accepted": 0}, {"atoms": "Si3–O2", "group": "O(Si)", "length_ang": 1.611, "bond_order": 0.74, "charge": -1.0, "hydrogen_bonds_accepted": 0, "angle_from_the_leaving_atom": 80}, {"atoms": "Si3–Cl4", "group": "Cl", "length_ang": 2.127, "bond_order": 0.77, "charge": -0.41, "hydrogen_bonds_accepted": 0, "angle_from_the_leaving_atom": 176}, {"atoms": "Si3–O5", "group": "O(Si)", "length_ang": 1.622, "bond_order": 0.73, "charge": -1.0, "hydrogen_bonds_accepted": 1, "angle_from_the_leaving_atom": 83}, {"atoms": "Si3–F9", "group": "F", "length_ang": 1.608, "bond_order": 0.62, "charge": -0.56, "hydrogen_bonds_accepted": 1, "angle_from_the_leaving_atom": 80}], "other_imaginary_modes_counted_as_real_per_cm": ["13i"]}, {"point": "the products' complex", "molecules": "Si₃H₆O₂ClF + SiH₄O + H₃O⁺ + 3 H₂O", "free_energy_at_25_C_kJ_per_mol": {"ωB97M-V": 28.1, "PBE0-D3(BJ)": 35.0, "r²SCAN-D4": 33.1, "LC-ωPBE-D3(BJ)": 33.4, "ωB97M-V in C-PCM": 30.0}, "energy_without_thermal_terms_by_ωB97M-V_kJ_per_mol": -43.8, "centre": "Si3", "centre's_charge": 1.83, "centre's_neighbours": [{"atoms": "Si3–O7", "group": "OH(Si), which leaves", "length_ang": 3.425, "bond_order": 0, "charge": -0.87, "hydrogen_bonds_accepted": 1}, {"atoms": "Si3–O2", "group": "O(Si)", "length_ang": 1.593, "bond_order": 0.77, "charge": -1.0, "hydrogen_bonds_accepted": 0}, {"atoms": "Si3–Cl4", "group": "Cl", "length_ang": 2.055, "bond_order": 0.88, "charge": -0.35, "hydrogen_bonds_accepted": 0}, {"atoms": "Si3–O5", "group": "O(Si)", "length_ang": 1.593, "bond_order": 0.77, "charge": -1.01, "hydrogen_bonds_accepted": 0}, {"atoms": "Si3–F9", "group": "F", "length_ang": 1.598, "bond_order": 0.63, "charge": -0.57, "hydrogen_bonds_accepted": 0}]}], "barrier": {"at_25_C_kJ_per_mol": {"ωB97M-V": 68.7, "PBE0-D3(BJ)": 76.9, "r²SCAN-D4": 72.5, "LC-ωPBE-D3(BJ)": 74.3, "ωB97M-V in C-PCM": 86.0}, "range_over_the_methods_kJ_per_mol": 17.3, "that_range_as_percent_of_ωB97M-V's_barrier": 25, "by_ωB97M-V_it_runs": "from the separate reactants to saddle 1", "its_parts_by_ωB97M-V_kJ_per_mol": {"energy_in_a_vacuum": 15.4, "the_continuum": -30.2, "zero_point_energy": 17.1, "thermal_enthalpy": -3.1, "minus_T_times_entropy": 69.5}, "the_same_rise_by_the_structures'_B3LYP-D4_kJ_per_mol": 79.3}, "rates": [{"celsius": 25, "barrier_by_ωB97M-V_kJ_per_mol": 68.7, "log10_of_the_rate_per_second_with_1_mol_per_L_of_etchant_with_its_parts_together": {"ωB97M-V": 0.8, "PBE0-D3(BJ)": -0.7, "r²SCAN-D4": 0.1, "LC-ωPBE-D3(BJ)": -0.2, "ωB97M-V in C-PCM": -2.3}}, {"celsius": 80, "barrier_by_ωB97M-V_kJ_per_mol": 81.1, "log10_of_the_rate_per_second_with_1_mol_per_L_of_etchant_with_its_parts_together": {"ωB97M-V": 0.9, "PBE0-D3(BJ)": -0.3, "r²SCAN-D4": 0.3, "LC-ωPBE-D3(BJ)": 0.0, "ωB97M-V in C-PCM": -1.7}}], "net_reaction": {"about": "That bond's reaction with the neutral reagent, between separate molecules in the continuum with no explicit water, each at 1 mol/L but for water, which is pure. Against eight measured equilibria, ωB97M-V's net reactions are 28 kJ/mol (109%) too favourable for the four in which HF replaces a borate's OH, and 6 (47%) off on average for the rest. Against the NBS tables (Wagman et al., J. Phys. Chem. Ref. Data 11, Suppl. 2, 1982), ωB97M-V in SMD hydrates a lone HF 14 kJ/mol (43%) too weakly, and a water 4 kJ/mol (16%) too strongly, which by itself makes the side with HF too high.", "smiles": "F + [SiH3]O[Si](Cl)(O[SiH3])O[SiH3] >> F[Si](Cl)(O[SiH3])O[SiH3] + O[SiH3]", "free_energy_at_25_C_kJ_per_mol": {"ωB97M-V": -19.7, "PBE0-D3(BJ)": -17.1, "r²SCAN-D4": -22.8, "LC-ωPBE-D3(BJ)": -15.2, "CCSD(T)": -18.3, "ωB97M-V in C-PCM": -16.5}, "energy_without_thermal_terms_by_ωB97M-V_kJ_per_mol": -16.1}, "other_saddles_or_held_points": {"about": "These are the structures' own B3LYP-D4 energies, with no thermal terms, above the reactants' complex. None is on the paths above.", "list": [{"between": ["intermediate 2", "a side reaction's product"], "is_a_saddle": true, "energy_kJ_per_mol": 23.9, "changing_bonds_ang": ["Si–Cl 2.35", "O–H 1.16", "O–H 1.26", "O–H 1.05", "O–H 1.47"]}]}, "starts_in_the_search": 9959, "series": ["Si(OSiH₃)₂R–OSiH₃, in which what changes is the group R on the centre", "Si(OSiH₃)₂Cl–OSiH₃ with each etchant"], "structures_ang": {"the separate cluster": ["Si -2.147 -0.123 1.710", "O -0.904 -0.178 0.624", "Si 0.536 0.230 0.038", "Cl 1.531 1.336 1.479", "O 0.398 1.128 -1.287", "Si -0.341 2.349 -2.125", "O 1.414 -1.072 -0.302", "Si 2.034 -2.541 0.139", "H -3.301 0.547 1.069", "H -2.501 -1.512 2.077", "H -1.717 0.632 2.909", "H 0.199 3.647 -1.661", "H -0.042 2.149 -3.559", "H -1.802 2.292 -1.888", "H 2.637 -3.148 -1.068", "H 3.063 -2.338 1.184", "H 0.944 -3.398 0.659"], "the reactants' complex": ["Si 2.604 0.296 -1.103", "O 0.965 0.050 -1.335", "Si -0.404 0.835 -1.688", "Cl -0.149 1.920 -3.418", "O -0.765 1.880 -0.488", "Si -1.080 3.517 -0.277", "O -1.567 -0.244 -1.874", "Si -3.144 -0.743 -1.751", "F -1.719 -1.824 1.104", "O 1.422 0.015 2.671", "O -0.908 0.426 1.911", "O 2.180 -2.428 1.681", "O 0.182 -2.516 -0.103", "H 3.189 -1.028 -0.814", "H 2.790 1.218 0.039", "H 3.177 0.876 -2.337", "H -1.378 3.683 1.160", "H 0.121 4.287 -0.667", "H -2.239 3.894 -1.114", "H -3.767 -0.115 -0.566", "H -3.145 -2.215 -1.641", "H -3.854 -0.322 -2.981", "H -1.290 -0.471 1.626", "H 2.033 0.691 2.335", "H 0.418 -1.782 -0.704", "H 1.753 -0.849 2.318", "H 0.102 0.262 2.222", "H -0.884 0.995 1.104", "H 2.201 -3.127 2.355", "H 3.056 -2.451 1.260", "H 0.936 -2.565 0.549", "H -0.833 -2.166 0.528"], "saddle 1": ["Si 2.356 1.249 -0.166", "O 1.346 0.339 -1.131", "Si -0.236 0.317 -1.514", "Cl -0.053 -0.869 -3.300", "O -1.145 -0.743 -0.636", "Si -2.790 -0.974 -0.449", "O -0.986 1.587 -2.177", "Si -1.587 3.080 -1.771", "F -0.392 1.535 0.254", "O 1.006 -1.225 2.828", "O -0.690 0.761 2.474", "O 2.474 -2.351 -0.928", "O 0.483 -2.508 0.624", "H 2.182 0.908 1.261", "H 2.147 2.693 -0.400", "H 3.724 0.872 -0.588", "H -3.431 -1.002 -1.782", "H -2.948 -2.268 0.246", "H -3.349 0.129 0.363", "H -0.514 3.969 -1.278", "H -2.674 2.958 -0.775", "H -2.141 3.636 -3.028", "H -0.573 1.100 1.430", "H 0.905 -1.736 3.649", "H -0.175 -1.906 0.179", "H 1.909 -0.861 2.849", "H -1.600 0.445 2.615", "H -0.066 -0.012 2.646", "H 2.501 -3.027 -1.625", "H 2.261 -1.513 -1.382", "H 1.326 -2.521 0.010", "H 0.731 -2.060 1.500"], "intermediate 1": ["Si -3.304 -0.075 0.009", "O -1.658 0.230 0.123", "Si -0.702 1.418 0.756", "Cl -2.408 1.677 2.530", "O 0.369 1.102 1.936", "Si 0.572 0.708 3.530", "O 0.480 1.310 -0.504", "Si 2.140 1.367 -0.345", "F -1.101 2.942 0.392", "O 0.622 -1.532 -3.005", "O 1.396 -2.289 1.321", "O -0.258 -1.943 -0.553", "O -0.377 0.841 -2.811", "H -4.053 1.182 -0.182", "H -3.789 -0.836 1.177", "H -3.425 -0.918 -1.204", "H -0.275 -0.443 3.907", "H 0.296 1.870 4.403", "H 1.999 0.331 3.662", "H 2.664 0.145 0.302", "H 2.551 2.564 0.422", "H 2.662 1.448 -1.729", "H -0.031 1.095 -1.851", "H 0.247 -2.147 -3.659", "H 1.584 -1.539 -3.152", "H 0.159 -1.836 -1.463", "H 1.766 -3.187 1.351", "H 2.164 -1.696 1.266", "H -0.753 -1.099 -0.340", "H 0.468 -2.088 0.180", "H 0.011 -0.080 -3.015", "H -0.016 1.477 -3.455"], "saddle 2": ["Si -3.344 -0.105 -0.044", "O -1.705 0.213 0.109", "Si -0.796 1.416 0.790", "Cl -2.355 1.678 2.490", "O 0.377 1.096 1.876", "Si 0.694 0.745 3.462", "O 0.413 1.288 -0.531", "Si 2.088 1.320 -0.348", "F -1.139 2.936 0.344", "O 0.733 -1.498 -2.944", "O 1.331 -2.349 1.349", "O -0.260 -1.935 -0.573", "O -0.433 0.906 -2.757", "H -4.087 1.156 -0.247", "H -3.847 -0.845 1.131", "H -3.447 -0.958 -1.250", "H -0.131 -0.394 3.921", "H 0.460 1.931 4.315", "H 2.127 0.376 3.512", "H 2.580 0.087 0.295", "H 2.490 2.516 0.420", "H 2.604 1.399 -1.733", "H -0.014 1.142 -1.643", "H 0.466 -2.160 -3.603", "H 1.700 -1.432 -3.014", "H 0.193 -1.798 -1.468", "H 1.607 -3.277 1.420", "H 2.156 -1.839 1.288", "H -0.768 -1.103 -0.351", "H 0.436 -2.102 0.179", "H -0.033 0.027 -3.003", "H -0.095 1.562 -3.390"], "intermediate 2": ["Si -3.330 -0.143 -0.071", "O -1.698 0.206 0.098", "Si -0.821 1.415 0.804", "Cl -2.347 1.720 2.444", "O 0.381 1.106 1.858", "Si 0.718 0.777 3.447", "O 0.443 1.241 -0.536", "Si 2.131 1.222 -0.333", "F -1.105 2.920 0.279", "O 0.822 -1.494 -2.953", "O 1.324 -2.579 1.229", "O -0.260 -1.945 -0.645", "O -0.418 0.959 -2.851", "H -4.087 1.104 -0.302", "H -3.830 -0.864 1.117", "H -3.405 -1.021 -1.260", "H -0.087 -0.375 3.912", "H 0.460 1.965 4.290", "H 2.157 0.434 3.488", "H 2.556 -0.019 0.338", "H 2.542 2.421 0.421", "H 2.649 1.263 -1.717", "H 0.072 1.173 -1.529", "H 0.623 -2.183 -3.608", "H 1.789 -1.398 -2.960", "H 0.222 -1.791 -1.528", "H 0.860 -2.594 2.083", "H 2.049 -1.943 1.346", "H -0.741 -1.107 -0.398", "H 0.411 -2.175 0.113", "H -0.012 0.095 -3.098", "H -0.068 1.610 -3.480"], "saddle 3": ["Si 0.114 -1.451 3.895", "O -0.050 -0.999 2.305", "Si 0.218 0.191 1.253", "Cl 0.877 1.750 2.540", "O 1.497 0.110 0.258", "Si 2.342 -1.094 -0.542", "O -0.605 -1.368 -0.149", "Si -1.306 -2.809 0.339", "F -1.077 0.960 0.689", "O -0.949 -0.275 -2.563", "O -0.293 2.283 -2.403", "O 1.983 2.482 -1.256", "O -1.909 3.352 -0.727", "H -0.362 -2.848 3.980", "H 1.538 -1.362 4.288", "H -0.713 -0.570 4.748", "H 2.240 -2.361 0.212", "H 1.816 -1.244 -1.914", "H 3.745 -0.631 -0.588", "H -0.272 -3.654 0.969", "H -2.409 -2.549 1.290", "H -1.836 -3.466 -0.879", "H -0.376 -0.740 -3.197", "H -0.524 1.305 -2.476", "H -2.832 3.420 -1.022", "H -1.849 -0.365 -2.920", "H -0.798 -1.013 -1.060", "H 0.632 2.370 -1.952", "H 2.101 3.334 -0.806", "H 1.955 1.811 -0.546", "H -1.921 2.715 0.008", "H -0.976 2.718 -1.770"], "the products' complex": ["Si -1.513 2.353 1.625", "O -1.354 0.795 1.082", "Si -1.785 -0.505 0.268", "Cl -3.835 -0.636 0.202", "O -1.161 -1.846 0.858", "Si -0.894 -3.086 1.922", "O 1.596 0.043 0.286", "Si 1.900 0.116 1.915", "F -1.321 -0.394 -1.257", "O 1.562 -2.074 -1.344", "O 1.204 -0.170 -3.343", "O -1.388 2.580 -1.578", "O 1.035 1.694 -1.612", "H -0.397 3.165 1.102", "H -1.444 2.300 3.103", "H -2.821 2.898 1.202", "H -1.859 -4.168 1.624", "H -1.083 -2.597 3.305", "H 0.491 -3.558 1.719", "H 1.039 -0.827 2.665", "H 1.609 1.508 2.321", "H 3.321 -0.210 2.194", "H -1.458 3.511 -1.844", "H 2.332 -2.663 -1.368", "H 1.634 -0.810 -0.226", "H 0.076 2.045 -1.588", "H 1.972 -0.123 -3.934", "H 1.374 -0.935 -2.744", "H 0.798 -2.655 -1.196", "H -1.951 2.095 -2.202", "H 1.107 1.009 -2.381", "H 1.215 1.145 -0.776"]}, "run_times": ["search by a learned potential (OrbMol-v2) plus a model of solvation (32 atoms): 735 s on 32 vCPUs (AMD EPYC).", "convergence of saddles, with the descents to their ends, by B3LYP-D4 in C-PCM water, in PySCF, 3 runs (32 atoms): 894 to 1,541 s each on 16 vCPUs (AMD EPYC, Intel Xeon).", "relaxation of the lowest candidates by B3LYP-D4 in C-PCM water, in PySCF, 4 runs (32 atoms): 459 to 876 s each on 16 vCPUs (AMD EPYC).", "vibrations by B3LYP-D4 in C-PCM water, in PySCF, 7 runs (32 atoms): 796 to 1,260 s each on 32 vCPUs (AMD EPYC, Intel Xeon).", "search by a learned potential (OrbMol-v2) plus a model of solvation, 3 runs (13 to 17 atoms): 133 to 392 s each on 16 vCPUs (AMD EPYC).", "relaxation of the lowest candidates by B3LYP-D4 in C-PCM water, in PySCF (17 atoms): 188 s on 8 vCPUs (AMD EPYC).", "vibrations by B3LYP-D4 in C-PCM water, in PySCF, 2 runs (13 to 17 atoms): 130 to 233 s each on 16 vCPUs (AMD EPYC).", "relaxation of the lowest candidates by B3LYP-D4 in C-PCM water, in PySCF, 4 runs (2 to 15 atoms): 12 to 265 s each on 4 vCPUs (AMD EPYC, Intel Xeon).", "vibrations by B3LYP-D4 in C-PCM water, in PySCF, 3 runs (2 to 15 atoms): 7 to 311 s each on 4 vCPUs (AMD EPYC).", "search by a learned potential (OrbMol-v2) plus a model of solvation, 2 runs (2 to 6 atoms): 11 to 18 s each on 4 vCPUs (AMD EPYC).", "def2-TZVPD single points in PySCF, in four functionals in SMD water, and in ωB97M-V also in C-PCM and a vacuum, 7 runs (32 atoms): 714 to 1,172 s each on 8 vCPUs (AMD EPYC, Intel Xeon).", "def2-TZVPD single points in PySCF, in four functionals in SMD water, and in ωB97M-V also in C-PCM and a vacuum, 5 runs (2 to 17 atoms): 11 to 267 s each on 4 vCPUs (AMD EPYC)."]}